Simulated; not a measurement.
{"subject": "Segregation of Si in place of Co to the coincidence interface of Si-terminated CoSi2(111) with two sheets of graphene", "series": ["Guests in place of Co at the coincidence interface of Si-terminated CoSi2(111) with two sheets of graphene, in which the guest changes", "Si in place of Co at the interfaces of CoSi2 (fluorite), in which the other material or the faces that meet changes"], "method": "Plane-wave PAW r²SCAN+rVV10, at a cutoff of 510 eV, with no spin–orbit coupling, zero-point energy or entropy. The periodic cell has 192 sites and one guest for every 1.10 nm² of the interface, 11.3 Å from its images. Its size is fixed, and its second interface, whose atoms are held, is 13.9 Å away across the CoSi2. The learned potential PET-MAD proposed forms at the interface from 14 starts. r²SCAN+rVV10 relaxed 1 of those forms, mostly the likeliest to be lowest. The perfect crystal, in a cell of 96 sites, was searched likewise. A guest beside a vacancy wasn't tried, and a large one may lie lower there. Nor was it tried on the sites of the C or inside that, where it may lie lower. Relaxations ran to 0.015 eV/Å, looser than the program's default, on 4 k-points with a Gaussian smearing of 0.25 eV. Each energy is a single point on 27 k-points, at a smearing of 0.15 eV, with a search for lower electronic states, extrapolated to no smearing. In those the program solves a few k-points and interpolates to the rest, which isn't its default, and the search's trials take a coarser mesh. The other cells' meshes are about as dense. The other methods are such single points on r²SCAN+rVV10's lowest structures, scaled to their own volume of CoSi2: rev-vdW-DF2 (390 eV, lengths × 1.0081) and RPBE+D4 (390 eV, lengths × 0.994). Neighbours are an element's atoms up to 1.25 times as far as its nearest. A segregation energy is a form's energy less that of the guest's lowest form in the perfect crystal, so a negative one means that the interface binds it. Whether the guest would dissolve or precipitate isn't tested.", "known_errors": "In our tests on 6 cases at interfaces, twice the area moved the lowest segregation energy by 0.04 eV on average (8% of the mean size, and at most 0.11 eV), and the change in the work of separation by 0.07 eV on average (8% of the mean size, and at most 0.18 eV). Harder searches on other potentials found a form over 0.05 eV lower, in the bulk or at the interface, in none of 20 random cases, and on the faces in 4 of 20. None of those tests had a compound wire or SiO2. ", "lab_check": "Too few measurements could be compared to pass or fail our segregation energies at interfaces. Against the only one, a loosely measured enthalpy at Al's interface with Al₂O₃, r²SCAN bound the guest too weakly, by 57% of the measured size.", "clean_interface": {"method": "r²SCAN+rVV10", "surface_cells_of_wire_and_partner": [3, 7], "angle_between_their_shortest_lattice_vectors_deg": 10.9, "wire_strain_percent": 0, "partner_principal_strains_percent": [0.1, 0.1], "wire_thickness_A": 13.9, "partner_thickness_A": 6.7, "wire_atoms_in_a_full_layer": 27, "wire_atoms_added_at_the_interface": 0, "wires_outer_layers": [{"atoms": 27, "spacing_from_the_partners_first_layer_A": 4.1}], "pairs_across_the_interface": {"Co-C": {"shortest_A": 4.15}, "Si-C": {"shortest_A": 3.4}}, "a_layer_of_the_wire": "It has 3 planes, over which its values are means. The outermost plane is 3.41 Å from the partner's first layer.", "work_of_separation_J_m2": 0.4, "work_of_parting_one_layer_within_the_wire_J_m2": 3.67, "found_by": "learned potentials' searches over translations and the number of the wire's formula units, with the lowest forms relaxed in r²SCAN+rVV10. The orientation and termination were chosen, and the interface was kept sharp."}, "in_the_perfect_crystal": [{"form": "in place of Co", "r²SCAN+rVV10": {"site_without_the_guest": {"neighbours": "8 Si at a mean 2.30 Å", "Voronoi_volume_A3": 10.5}, "guest_to_neighbours_A": {"Si": [2.44, 2.44, 2.44, 2.44, 2.44, 2.44, 2.44, 2.44]}, "guest_Voronoi_volume_A3": 12.6, "largest_move_of_the_host_A": 0.15, "guest_Bader_charge_e": -0.82}}], "at_the_interface": [{"form": "in place of Co, 2.4 Å from the plane", "such_places_per_nm2": 8.2, "r²SCAN+rVV10": {"site_without_the_guest": {"neighbours": "7 Si at a mean 2.28 Å", "Voronoi_volume_A3": 12.6}, "guest_off_that_site_A": 0.44, "guest_to_neighbours_A": {"Si": [2.39, 2.39, 2.39, 2.53, 2.54, 2.54, 2.74]}, "guest_Voronoi_volume_A3": 16.3, "largest_move_of_the_host_A": 0.24, "guest_Bader_charge_e": -0.44, "segregation_energy_eV": -1.33}}], "lowest_form": {"segregation_energy_eV": {"r²SCAN+rVV10": -1.33, "rev-vdW-DF2": -1.26, "RPBE+D4": -1.4}, "agreement": "The methods agree on the sign. In r²SCAN+rVV10, rev-vdW-DF2 and RPBE+D4 the interface binds the guest. They span 0.14 eV, or 10% of the largest."}, "cohesion": {"method": "The cell is parted between its two materials by 13 Å of vacuum, with a dipole correction, and relaxed. The change in the work of separation is the guest's energy on the faces less that in its lowest form at the interface (Rice and Wang's measure), so a positive one strengthens it and a negative one embrittles it. This is ideal brittle parting, with no plasticity, and it matters only as far as the guest gathers there. r²SCAN+rVV10 relaxed 2 of the potential's forms on the faces. The two materials stay joined at the cell's second interface.", "lab_check": "This sort missed its lab check, of the sign of a guest's effect on adhesion. With the guest in the lowest form that counted on either face, r²SCAN (in some cases r²SCAN+rVV10) had the right sign in 12 of 13 cases where it lowers a measured adhesion, and in 6 of 11 where it raises one (3 of 11 before we found values on oxides' faces unsound, and stopped counting them). With the guest kept on the wire's face those were 9 of 13 and 9 of 11. Most of the measurements are loose, and a bare face can be far more reactive than a real one.", "with_the_guest_on_the_face_of_the_wire": {"form": "in place of Co, 0.2 Å beneath the outermost plane of the face of CoSi2", "r²SCAN+rVV10": {"site_without_the_guest": {"neighbours": "7 Si at a mean 2.28 Å"}, "guest_off_that_site_A": 0.45, "guest_to_neighbours_A": {"Si": [2.39, 2.39, 2.4, 2.53, 2.53, 2.53, 2.74]}, "largest_move_of_the_host_A": 0.25, "guest_Bader_charge_e": -0.44, "change_in_work_function_eV": -0.17, "segregation_energy_eV": -1.34}, "change_in_work_of_separation_eV_per_guest": {"r²SCAN+rVV10": -0.01, "rev-vdW-DF2": 0.03, "RPBE+D4": 0.06}, "at_this_coverage": {"r²SCAN+rVV10": {"J_m2": 0.0, "percent_of_the_clean_work": -0.4}}, "agreement": "In RPBE+D4 it raises the work of this parting, which may not be the easiest. In r²SCAN+rVV10 and rev-vdW-DF2 the value is within 0.05 eV of zero. They span 0.07 eV, or 117% of the largest."}, "with_the_guest_on_the_face_of_the_other_material": "No form there counted, so there's no value, though that parting may be the easier one."}, "structure": {"about": "The lowest form at the interface, relaxed in r²SCAN+rVV10, in Å, from the guest outwards. The interface is normal to z.", "cell": [[5.63, 9.751, 0.0], [-11.259, 0.0, 0.0], [0.0, 0.0, 20.642]], "atoms": "Si 0.00 0.00 0.00; Si -2.05 -1.18 0.33; Si 2.05 -1.18 0.32; Si 0.00 2.37 0.33; Si -1.92 1.11 -1.22; Si 0.00 -2.22 -1.22; Si 1.92 1.11 -1.22; Si 0.00 0.00 -2.74; C 0.66 -0.19 3.63; C -0.41 0.74 3.63; Co -1.86 -3.24 -0.45; Co -1.88 3.23 -0.45; Co -3.74 0.01 -0.45; Co 1.86 -3.24 -0.45; Co 1.88 3.23 -0.45; Co 3.74 0.01 -0.45; C 0.39 -1.59 3.62; C -1.75 0.27 3.62; Co 0.00 -2.13 -3.48; Co 1.85 1.07 -3.48; Co -1.85 1.07 -3.48; C 2.00 0.27 3.62; C -0.14 2.13 3.63; C -0.95 -2.05 3.62; C -2.02 -1.12 3.62; Si 0.00 -4.38 0.18; Si -3.79 2.19 0.18; Si 3.79 2.19 0.18; Si -3.77 -2.17 -1.25; Si 3.77 -2.17 -1.25; Si 0.00 4.35 -1.25; C 2.27 1.67 3.62; C 1.20 2.59 3.63; C 1.47 -2.51 3.62; Si 1.88 -3.26 -2.75; Si -1.88 -3.26 -2.75; Si 3.76 0.00 -2.75; Si -1.88 3.26 -2.75; Si -3.76 0.00 -2.75; Si 1.88 3.26 -2.75; C -2.82 1.20 3.61; C 3.07 -0.66 3.62; Si -1.88 -1.08 -4.28; Si 1.88 -1.08 -4.28; Si 0.00 2.17 -4.28; C -1.22 3.06 3.63; C 2.81 -2.05 3.62; C -2.56 2.59 3.62; C -1.22 -3.44 3.62; C -3.36 -1.58 3.61; C 1.20 -3.91 3.61; C 3.61 2.13 3.60; C -4.16 0.74 3.61; Co 3.75 -2.16 -3.52; C 1.47 3.99 3.62; Co -3.75 -2.16 -3.52; Co 0.00 4.33 -3.52; C -0.14 -4.37 3.61; C 4.41 -0.19 3.62; Si -3.75 -4.33 0.18; Si -5.63 -1.08 0.17; C -4.43 -0.66 3.61; C -0.95 4.45 3.61; Si 5.63 1.08 -1.23; Si 3.75 4.34 -1.23; C -2.56 -3.91 3.61; C -3.63 -2.98 3.61; C 4.68 1.20 3.61; Si 0.00 -4.31 -4.25; Si 3.74 2.16 -4.25; Si -3.74 2.16 -4.25; C 3.88 -2.98 3.61; Si 0.00 -2.15 -5.79; Si -1.87 1.09 -5.79; Si 1.88 1.09 -5.79; C 3.88 3.52 3.60; C 2.81 4.45 3.61; C 2.27 -4.83 3.60; Co -5.63 -3.25 -0.48; Co 5.63 3.25 -0.47; Co 5.63 1.08 -3.53; Co 3.75 4.34 -3.53; C -5.77 -1.12 3.61; Co -1.87 -1.07 -6.56; Co 1.88 -1.07 -6.57; Co 0.00 2.18 -6.56; C -0.26 0.79 6.95; C -0.53 -0.60 6.96; C -4.97 -3.44 3.61; Si 5.63 3.25 -2.76; Si -5.63 -3.25 -2.77; Si -3.75 -4.33 -4.27; Si -5.63 -1.08 -4.27; C 0.54 -1.53 6.96; C 1.08 1.25 6.96; C 6.02 1.67 3.60; Si -3.75 -2.15 -5.83; Si 3.76 -2.15 -5.83; Si 0.00 4.34 -5.83; C -1.87 -1.07 6.96; C -1.34 1.72 6.96; C 1.88 -1.07 6.97; C 2.15 0.32 6.96; Si 0.00 0.01 -7.34; C -6.04 -2.51 3.61; C 5.22 3.99 3.61; C 0.27 -2.93 6.96; C -2.95 -0.14 6.96; C 1.34 2.65 6.95; C -2.68 1.25 6.96; C -2.14 -2.46 6.96; C -1.07 3.11 6.95; C -1.07 -3.39 6.95; C 2.95 -2.00 6.96; C 3.49 0.79 6.96; C 0.27 3.57 6.96; Co 0.00 -4.31 -6.55; Co -3.74 2.17 -6.55; Co 3.75 2.17 -6.55; C 6.29 3.06 3.60; C -5.24 -4.84 3.61; C 1.34 -3.86 6.95; C 2.68 3.11 6.96; Si 5.63 1.09 -5.83; Si 3.76 4.35 -5.83; C -4.28 -0.61 6.95; C 2.68 -3.39 6.96; C 3.76 2.18 6.96; C -3.75 2.18 6.97; Si -1.87 -3.23 -7.34; Si 1.88 -3.24 -7.34; Si -3.75 0.01 -7.34; Si 3.75 0.01 -7.33; Si -1.87 3.26 -7.33; Si 1.88 3.26 -7.33; C -3.48 -2.93 6.96; C 4.56 -0.14 6.95; C 4.29 -1.53 6.96; C -2.14 4.04 6.96; C -1.34 -4.78 6.96; C -4.55 -2.00 6.96; C -3.48 3.57 6.96; Si -7.51 -4.33 0.18; Co -3.75 -4.32 -6.57; Co -5.63 -1.07 -6.56; Si 7.52 4.34 -1.23; C -5.36 0.32 6.96; C 2.95 4.50 6.96; C -3.75 -4.32 6.97; C 5.10 2.65 6.96; Si -1.87 -1.07 -8.86; Si 1.88 -1.07 -8.86; Si 0.00 2.18 -8.86; C 7.63 3.52 3.61; Co 7.51 4.34 -3.53; C -5.89 -2.46 6.95; C 6.17 1.72 6.96; C -7.65 -4.37 3.60; Co 0.00 0.01 -9.62; Si -7.50 -4.33 -4.27; C 5.37 4.04 6.95; Si -5.63 -3.24 -7.34; Si 5.63 3.26 -7.33; Si 0.00 -4.32 -8.86; C -5.09 -4.78 6.96; Si -3.75 2.18 -8.86; Si 3.76 2.18 -8.86; C -6.16 -3.85 6.96; Co -1.87 -3.24 -9.62; Co 1.88 -3.24 -9.62; Co -3.75 0.01 -9.62; Co 3.76 0.02 -9.62; Co -1.87 3.27 -9.62; Co 1.88 3.26 -9.62; Si 7.51 4.35 -5.83; Si 0.01 -2.15 -10.28; Si -1.87 1.10 -10.28; Si 1.88 1.09 -10.28; Si -3.75 -4.32 -8.86; Si -5.63 -1.07 -8.86; C 6.71 4.50 6.96; Co -7.50 -4.32 -6.56; C -7.50 -4.32 6.96; Si -3.75 -2.16 -10.28; Si 3.76 -2.15 -10.28; Si 0.01 4.35 -10.28; Co -5.63 -3.24 -9.62; Co 5.63 3.26 -9.62; Si 5.64 1.10 -10.28; Si 3.76 4.35 -10.28; Si -7.50 -4.32 -8.86; Si 7.51 4.35 -10.28"}, "run_times": ["r²SCAN+rVV10 stresses of the perfect crystal, for its lattice, in the DFT code (3 atoms): 8 s on 16 vCPUs (AMD EPYC).", "relaxations with the learned potential PET-MAD, which propose the guest's sites, 3 runs (96 to 192 atoms): 42 to 140 s each on 16 vCPUs (AMD EPYC, Intel Xeon).", "r²SCAN+rVV10 relaxation, 9 runs (96 to 192 atoms): 94 to 3,690 s each on 8 vCPUs (AMD EPYC, Intel Xeon).", "r²SCAN+rVV10 single point, with a search for lower electronic states, in the DFT code, 2 runs (96 atoms): 682 to 834 s each on 8 vCPUs (Intel Xeon).", "rev-vdW-DF2 stresses of the perfect crystal, for its lattice, in the DFT code (3 atoms): 11 s on 16 vCPUs (AMD EPYC).", "rev-vdW-DF2 single point, with a search for lower electronic states, in the DFT code, 2 runs (96 atoms): 196 to 304 s each on 8 vCPUs (AMD EPYC).", "RPBE+D4 stresses of the perfect crystal, for its lattice, in the DFT code (3 atoms): 8 s on 16 vCPUs (AMD EPYC).", "RPBE+D4 single point, with a search for lower electronic states, in the DFT code, 2 runs (96 atoms): 206 to 207 s each on 8 vCPUs (AMD EPYC).", "r²SCAN+rVV10 single point, with a search for lower electronic states, in the DFT code, 2 runs (192 atoms): 529 to 673 s each on 16 vCPUs (AMD EPYC).", "rev-vdW-DF2 single point, with a search for lower electronic states, in the DFT code (192 atoms): 241 s on 16 vCPUs (AMD EPYC).", "rev-vdW-DF2 single point, with a search for lower electronic states, in the DFT code, 2 runs (192 atoms): 21 to 27 s each on one H200.", "RPBE+D4 single point, with a search for lower electronic states, in the DFT code (192 atoms): 307 s on 16 vCPUs (AMD EPYC).", "RPBE+D4 single point, with a search for lower electronic states, in the DFT code, 2 runs (192 atoms): 22 to 26 s each on one H200.", "r²SCAN+rVV10 single point, with a search for lower electronic states, in the DFT code (192 atoms): 79 s on one H200.", "r²SCAN+rVV10 single point, with a search for lower electronic states, in the DFT code (192 atoms): 67 s on one H100.", "rev-vdW-DF2 single point, with a search for lower electronic states, in the DFT code (192 atoms): 26 s on one H100.", "RPBE+D4 single point, with a search for lower electronic states, in the DFT code (192 atoms): 30 s on one H100."]}